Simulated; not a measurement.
{"formula": "Sr2WN3", "space_group": "P-1", "property": "refractive index and optical absorption", "method": {"name": "r²SCAN by independent particles, moved to HSE06's gap, without excitons, local fields, phonons or spin–orbit coupling", "program": "dft", "known_error": "In our tests on 54 crystals with direct gaps over 1.2 eV, it missed the refractive index measured below the gap by 3% on average, while Abbe numbers were about a quarter too high, and absorption near the edge was often only half the measured."}, "notes": ["If p, d or f levels of W form a band edge, spin–orbit coupling mixes them, which can brighten a weak or forbidden transition, though not one that parity forbids, and can shrink the spread between polarisations.", "The onsets share the error of HSE06's gap. In our tests on 150 semiconductors to which it gave 1 to 4 eV, HSE06 missed the measured gap by 0.3 eV on average, and was up to about 1 eV too narrow in ionic ones.", "Coordinates of k are in the reciprocal axes of the conventional cell.", "The remaining notes are on the crystal's structure and ground state.", "The gap in r²SCAN is typically 20 to 30% too narrow, by our tests."], "caution": "Some of these results are doubtful; see the notes after them.", "structure": {"cell": {"a": 5.939, "b": 6.154, "c": 6.884, "alpha": 72.69, "beta": 68.51, "gamma": 63.92}, "sites": [["Sr", "2i", 0.0822, 0.1923, 0.1815], ["Sr", "2i", 0.3457, 0.5648, 0.2892], ["W", "2i", 0.3482, 0.0629, 0.6935], ["N", "2i", 0.0988, 0.3662, 0.7548], ["N", "2i", 0.3129, 0.9036, 0.4917], ["N", "2i", 0.4106, 0.829, 0.9239]], "relaxed_in": "r²SCAN", "starting_structure": "a guess, made by putting other elements into another crystal's structure, and relaxing or resizing it with learned potentials"}, "values": {"refractive_index_at_long_wavelengths": 2.47, "electronic_permittivity": 6.08, "refractive_index_at_589_nm": 2.77, "refractive_index_at_589_nm_by_polarisation": {"nearly perpendicular to the ac plane": 2.57, "at 24° from a": 2.75, "at 43° from c": 2.98}, "birefringence_at_long_wavelengths": 0.242, "birefringence_at_589_nm": 0.404, "abbe_number": null, "onset_of_direct_absorption_at_1_per_μm_eV": 1.87, "onset_above_band_gap_eV": 0.15, "onset_of_direct_absorption_at_10_per_μm_eV": 2.55, "direct_absorption_at_589_nm_per_μm": 2.6, "efficiency_of_an_ideal_solar_cell_0.5_μm_thick_by_direct_absorption_percent": 23.4}, "ground_state": {"method": "r²SCAN", "program": "dft", "energy_above_hull_meV_per_atom": 31, "magnetic_order": "none"}, "notes_on_the_results": {"notes": ["Every transition is moved up by 0.56 eV, which makes the least direct gap 1.75 eV, as in HSE06. The band gap in HSE06 is 1.71 eV, and without phonons nothing is absorbed between the two.", "The transition across r²SCAN's least direct gap, at a point near k = (0.03, −0.3, 0.21), is weak: its Kane energy 2|p|²/m is 0.05 eV, as a mean over polarisations. The first transition at that point whose mean Kane energy is 1 eV or more lies 1.72 eV higher.", "Some polarisation reaches 1 per μm at 1.80 eV, and at 2.30 eV all of them do, a spread of 0.50 eV. The first polarisation lies at 53° from c and the last nearly perpendicular to the ac plane, 59° apart.", "Up to 9 eV, the mean ε₂, smoothed, has peaks of 2.1 at 2.6 eV and 6.4 at 7.6 eV.", "Light of 589 nm lies above the direct gap, so the index there is the real part of a complex one, which we haven't tested and which can change fast with the wavelength. The mean index rises by 0.0307 from 656 to 486 nm, for an Abbe number of 57.8, which doesn't count, since the crystal absorbs at or near those wavelengths.", "Sunlight (AM1.5G) offers 22.1 mA/cm² above the band gap of 1.71 eV, of which a film 500 nm thick on a mirror, with no reflection at its front, absorbs 18.0. With only the radiative loss of a perfect absorber with that gap, a film's efficiency would be 23.4%."]}, "run_times": {"this_property": ["HSE06 single point with band energies (12 atoms, 80 k-points, bands at 7 k-points): 28 s on 16 vCPUs (AMD EPYC).", "r²SCAN single point with independent-particle optics, 2 runs (12 atoms, 80 k-points): 25 s (1 k-point for the optics, 47 empty bands) and 17 min (72 empty bands) on 4 vCPUs (AMD EPYC).", "Together these used 79 vCPU-minutes."]}}